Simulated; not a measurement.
{"formula": "Fe2Co2Pt3", "space_group": "Cmmm", "property": "band gap", "method": {"name": "HSE06, without phonons or spin–orbit coupling", "program": "dft", "known_error": "In our tests HSE06 closed several narrow gaps, of up to 0.3 eV, and an optical one of 0.75 eV. A zero can also be false where the real crystal has a lower symmetry."}, "notes": ["The remaining notes are on the crystal's structure and ground state.", "r²SCAN puts the magnetic metals Cr, Fe and Co too low in energy beside many of their compounds, so one that has been made can seem unstable, most of all where that element is among its competing phases.", "r²SCAN can give a metal moments that are too large, or that the real one lacks, and can choose the wrong order."], "values": {"band_gap_eV": 0.0}, "structure": {"cell": {"a": 3.941, "b": 17.749, "c": 2.671}, "sites": [["Fe", "4i", 0, 0.0755, 0], ["Co", "4i", 0, 0.2154, 0], ["Pt", "2c", 0.5, 0, 0.5], ["Pt", "4j", 0, 0.347, 0.5]], "relaxed_in": "r²SCAN", "starting_structure": "a calculated one from the Alexandria database"}, "ground_state": {"method": "r²SCAN", "program": "dft", "energy_above_hull_meV_per_atom": 64, "band_gap_eV": 0.0, "band_gap_with_spin_orbit_eV": 0.0, "magnetic_order": "ferromagnetic"}, "notes_on_the_results": {"notes": ["Neither spin has a gap at the Fermi level in HSE06."]}, "run_times": {"this_property": ["HSE06 single point with band energies (7 atoms, 180 k-points, bands at 13 k-points, spin-polarised): 48 s on 16 vCPUs (AMD EPYC).", "HSE06 single point (7 atoms, 180 k-points, spin-polarised): 39 s on 16 vCPUs (AMD EPYC).", "Together these used 23 vCPU-minutes."]}}